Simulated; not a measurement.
{"material": "amorphous SiO₂/largely crystalline HfO₂ with an oxide layer of 50% B and 50% Lu", "family": "dipole layers between amorphous silica and largely crystalline hafnia", "design": {"dopant": "B", "codopant": "Lu", "share": 50}, "added_cations_1e14_per_cm2": {"B": 3.63, "Lu": 3.63}, "method": "Learned potentials made this structure. NEP89 quenched the two films, and PET-MAD relaxed them, and then, with every mass set to 25 u, melted the middle of the stack at 5000 K, held it at 3200 K for 4.5 ps, cooled it to 1400 K in 9 ps and then to 100 K, and relaxed it. r²SCAN at 500 eV (PAW, Γ point, dipole correction) then relaxed it for up to 12 steps, towards 0.12 eV/Å. Atoms tagged 0 stayed where the potentials put them, and those tagged 2 moved as one body. The undoped stacks' and crystalline oxides' values were calculated beforehand in the DFT code, with the same PAW files. A threshold shift is the vacuum step of a blank, which is the same stack with a layer of HfO₂, less this stack's.", "check_against_measurements": "This method missed its check: for six elements, differences between mean shifts were 0.32 V off, where 0.25 was allowed and predicting no change gives 0.44. That supports a large change's direction, and not its size. The other quantities are unchecked. No measured shift was compared for B. No measured shift was compared for Lu.", "limits": "There is no silicon channel, gate metal or fixed charge, and the layer was put at the interface by hand. The potentials have no explicit long-range electrostatics. PET-MAD's energies favour large dipoles more than r²SCAN's do, so it probably exaggerates differences between layers. The slab's free faces can set its gap. The melt's height is fixed by an assumed volume for each oxide, which the added thickness mostly repeats.", "note": "This is one small glass. Its step scatters from glass to glass by 0.6 to 1.2 V, depending on the layer, so only the mean of many is a prediction. A state's shares are as the DFT code divides it among the atoms, and another division would give other shares.", "zero_of_the_shifts": "The blank only adds HfO₂ to HfO₂, which should shift nothing, yet its vacuum step lies 0.26 ± 0.05 V from that of the stack with no layer, for an unknown cause. So the zero of these shifts is unsure by about that much, and those from the blank were mostly more negative than the measured ones. This layer's mean shift is negative from the blank and positive from the stack with no layer, so the calculation doesn't show which way it moves a threshold.", "threshold_shift_of_all_cells_V": {"mean": -0.141, "standard_error": 0.079, "cells": 125, "mean_from_the_stack_with_no_layer": 0.133}, "r2SCAN": {"vacuum_step_hafnia_less_silica_eV": -2.023, "slab_gap_eV": 3.485, "highest_filled_state_shares": {"Si": 0.04, "O": 0.92, "Hf": 0.0, "B": 0.0, "Lu": 0.03}, "lowest_empty_state_shares": {"Si": 0.0, "O": 0.39, "Hf": 0.61, "B": 0.0, "Lu": 0.0}, "threshold_shift_V": 0.497, "largest_force_left_eV_per_angstrom": 0.202, "dopants": {"B": {"effective_coordination_number": 2.98, "oxygen_bond_angstrom": 1.367, "share_of_its_oxygens_on_Si": 0.17, "share_of_its_oxygens_on_Hf": 0.75}, "Lu": {"effective_coordination_number": 5.2, "oxygen_bond_angstrom": 2.202, "share_of_its_oxygens_on_Si": 0.29, "share_of_its_oxygens_on_Hf": 0.67}}, "Si_O_Si_bridges": 42, "oxygens_on_one_Si": 12, "O_O_bonds": 0}, "structure_from_the_learned_potentials": {"cell_angstrom": [10.5, 10.5, 29.0], "elements": "Si Si O O Si O Si O Si Si O O O O O O Si O O Si O O Si O O O O O Si O O O O Si O O Si Si O O Si O Si Si O O Si Si O O O O O O Si O O O O O O O Si O O Si O Si Si O O Si O O O Hf Hf O Hf Hf O Hf Hf O O O O O O Hf O O O O O O O O O Hf Hf O O O Hf Hf O O O Hf O O O O Hf O Hf O O Hf Hf O Hf Hf Hf Hf O O O O O Hf O Hf O O O O O Hf O O O Hf O B B Lu O O O O Lu O O O Lu Lu O O O B B O", "tags": "10101111000111100010000110110000000110011110001110101001110001100001000111221222111212212211122122212112111212222121112212112121112222112121112211111111111111111111", "positions_angstrom": [[9.996, 5.053, 10.87], [3.743, 7.962, 6.268], [8.177, 8.17, 18.513], [6.683, 7.696, 8.163], [7.78, 7.872, 14.391], [1.356, 7.934, 9.521], [3.833, 9.35, 12.053], [2.69, 5.601, 9.303], [7.82, 4.75, 7.321], [2.595, 2.684, 7.597], [5.491, 1.182, 6.434], [2.284, 9.565, 11.422], [6.558, 2.781, 11.638], [3.67, 10.249, 13.417], [4.2, 7.872, 12.584], [7.615, 5.301, 8.839], [2.109, 6.927, 8.577], [10.08, 1.79, 8.433], [6.553, 6.61, 10.66], [6.416, 6.373, 9.047], [4.412, 10.348, 8.396], [3.906, 3.559, 7.916], [4.159, 0.345, 6.86], [5.177, 9.975, 15.517], [6.359, 5.235, 12.991], [9.396, 4.462, 7.157], [4.31, 1.762, 10.56], [4.914, 9.89, 10.884], [6.806, 7.455, 6.551], [1.114, 6.364, 7.445], [6.284, 1.548, 8.93], [2.072, 2.208, 9.033], [2.573, 7.153, 5.415], [4.028, 4.717, 9.037], [5.128, 5.672, 8.384], [10.388, 3.669, 10.091], [10.243, 7.944, 9.616], [6.64, 1.864, 7.365], [7.368, 5.939, 6.295], [4.286, 3.174, 12.85], [0.785, 10.114, 11.369], [9.153, 7.579, 15.229], [6.667, 0.112, 15.126], [9.496, 8.738, 6.623], [3.752, 9.564, 5.968], [1.523, 3.654, 6.924], [3.658, 10.372, 15.045], [0.545, 2.249, 9.623], [4.579, 4.276, 10.476], [0.493, 5.216, 5.228], [7.922, 7.319, 12.834], [6.892, 3.44, 7.088], [8.568, 4.951, 11.69], [9.544, 8.254, 8.184], [1.056, 6.641, 5.853], [7.506, 9.481, 14.284], [10.132, 9.143, 10.724], [0.581, 1.118, 10.786], [3.296, 7.754, 7.832], [2.926, 1.389, 6.706], [8.011, 1.134, 6.968], [9.804, 6.45, 10.046], [4.998, 2.989, 11.399], [10.473, 7.84, 5.67], [5.292, 7.533, 5.935], [9.605, 1.288, 6.939], [10.063, 10.273, 6.558], [5.048, 0.603, 9.715], [0.107, 3.94, 6.22], [7.954, 8.522, 6.081], [10.096, 2.412, 5.831], [7.351, 6.05, 11.985], [3.618, 5.076, 17.693], [7.93, 0.34, 19.161], [1.921, 4.19, 21.955], [8.64, 0.689, 23.337], [3.092, 3.175, 14.409], [4.639, 7.695, 21.762], [3.394, 0.691, 23.347], [6.055, 2.44, 22.237], [8.64, 5.848, 19.675], [1.677, 9.428, 17.727], [7.077, 2.237, 18.065], [9.891, 4.193, 21.751], [0.56, 2.369, 20.111], [9.89, 0.692, 21.755], [4.69, 2.444, 23.713], [5.488, 9.482, 20.011], [4.64, 0.695, 21.759], [0.807, 5.941, 22.237], [8.929, 5.111, 17.143], [0.412, 7.585, 17.889], [7.413, 0.205, 16.594], [9.888, 7.692, 21.752], [1.92, 7.693, 21.957], [5.52, 0.856, 18.072], [9.938, 2.444, 23.711], [7.498, 9.442, 23.761], [7.497, 5.937, 23.766], [6.722, 9.554, 18.148], [6.054, 9.441, 22.239], [9.24, 1.915, 13.261], [6.19, 4.095, 18.146], [2.247, 2.441, 23.772], [9.755, 7.617, 19.597], [9.823, 0.787, 19.58], [5.893, 6.0, 20.048], [2.248, 9.442, 23.772], [0.242, 9.438, 20.007], [3.392, 7.691, 23.349], [7.169, 0.691, 21.945], [4.64, 4.198, 21.761], [1.92, 0.691, 21.959], [2.838, 8.036, 18.688], [0.807, 2.441, 22.241], [5.858, 2.461, 20.106], [1.96, 6.099, 18.518], [0.863, 4.293, 18.352], [9.939, 9.437, 23.711], [8.643, 7.688, 23.338], [9.879, 4.247, 19.635], [7.496, 2.439, 23.76], [4.406, 0.94, 19.683], [4.544, 7.572, 19.664], [0.806, 9.44, 22.24], [10.323, 6.081, 15.715], [7.17, 4.191, 21.947], [5.663, 7.762, 18.008], [8.755, 2.697, 19.069], [2.811, 0.263, 18.676], [7.166, 7.689, 21.953], [3.392, 4.191, 23.348], [9.938, 5.938, 23.708], [8.643, 4.188, 23.336], [0.617, 6.074, 20.142], [3.371, 5.867, 19.998], [4.689, 5.942, 23.723], [0.376, 0.596, 17.849], [2.246, 5.942, 23.768], [4.657, 4.28, 19.503], [1.828, 5.94, 16.454], [9.079, 4.53, 14.923], [4.691, 9.444, 23.718], [6.052, 5.939, 22.244], [3.39, 2.705, 19.391], [9.953, 0.922, 13.115], [2.919, 4.902, 16.395], [7.441, 3.129, 13.457], [6.533, 1.508, 14.386], [0.221, 10.399, 12.942], [6.514, 7.148, 15.112], [3.759, 5.033, 15.147], [4.915, 6.456, 13.971], [0.789, 5.888, 14.059], [2.369, 3.556, 16.333], [0.745, 5.257, 11.844], [1.811, 2.356, 18.037], [7.142, 6.122, 18.172], [1.447, 3.672, 13.475], [2.585, 9.502, 15.964], [3.248, 1.406, 15.313], [0.991, 4.917, 13.144], [8.594, 4.164, 16.151], [7.876, 3.046, 16.36]]}, "structure_after_r2SCAN": {"cell_angstrom": [10.5, 10.5, 29.0], "elements": "Si Si O O Si O Si O Si Si O O O O O O Si O O Si O O Si O O O O O Si O O O O Si O O Si Si O O Si O Si Si O O Si Si O O O O O O Si O O O O O O O Si O O Si O Si Si O O Si O O O Hf Hf O Hf Hf O Hf Hf O O O O O O Hf O O O O O O O O O Hf Hf O O O Hf Hf O O O Hf O O O O Hf O Hf O O Hf Hf O Hf Hf Hf Hf O O O O O Hf O Hf O O O O O Hf O O O Hf O B B Lu O O O O Lu O O O Lu Lu O O O B B O", "tags": "10101111000111100010000110110000000110011110001110101001110001100001000111221222111212212211122122212112111212222121112212112121112222112121112211111111111111111111", "positions_angstrom": [[9.972, 5.115, 10.777], [3.743, 7.962, 6.268], [8.099, 9.068, 18.217], [6.683, 7.696, 8.163], [7.973, 8.058, 14.26], [1.353, 7.916, 9.542], [3.808, 9.624, 12.032], [2.683, 5.592, 9.284], [7.82, 4.75, 7.321], [2.595, 2.684, 7.597], [5.491, 1.182, 6.434], [2.267, 9.687, 11.38], [6.667, 2.974, 11.472], [3.618, 10.708, 13.254], [4.216, 8.217, 12.691], [7.615, 5.301, 8.839], [2.109, 6.927, 8.577], [10.08, 1.79, 8.433], [6.553, 6.655, 10.648], [6.416, 6.373, 9.047], [4.412, 10.348, 8.396], [3.906, 3.559, 7.916], [4.159, 0.345, 6.86], [5.179, 10.295, 15.29], [6.411, 5.402, 13.016], [9.396, 4.462, 7.157], [4.355, 1.852, 10.553], [4.932, 9.995, 10.867], [6.806, 7.455, 6.551], [1.114, 6.364, 7.445], [6.284, 1.548, 8.93], [2.072, 2.208, 9.033], [2.573, 7.153, 5.415], [4.028, 4.717, 9.037], [5.128, 5.672, 8.384], [10.369, 3.719, 10.033], [10.242, 7.985, 9.612], [6.64, 1.864, 7.365], [7.368, 5.939, 6.295], [4.473, 3.345, 12.833], [0.752, 10.196, 11.363], [9.418, 7.853, 14.965], [6.69, 0.28, 14.735], [9.496, 8.738, 6.623], [3.752, 9.564, 5.968], [1.523, 3.654, 6.924], [3.694, 10.884, 14.867], [0.538, 2.292, 9.608], [4.571, 4.353, 10.483], [0.493, 5.216, 5.228], [7.98, 7.398, 12.756], [6.892, 3.44, 7.088], [8.58, 4.999, 11.658], [9.544, 8.254, 8.184], [1.056, 6.641, 5.853], [7.475, 9.578, 13.945], [10.136, 9.198, 10.706], [0.529, 1.2, 10.803], [3.296, 7.754, 7.832], [2.926, 1.389, 6.706], [8.011, 1.134, 6.968], [9.712, 6.514, 9.996], [5.09, 3.081, 11.355], [10.473, 7.84, 5.67], [5.292, 7.533, 5.935], [9.605, 1.288, 6.939], [10.063, 10.273, 6.558], [5.048, 0.666, 9.692], [0.107, 3.94, 6.22], [7.954, 8.522, 6.081], [10.096, 2.412, 5.831], [7.391, 6.122, 11.941], [3.506, 5.774, 17.422], [7.863, 1.284, 18.719], [1.84, 5.161, 21.568], [8.559, 1.66, 22.95], [3.187, 3.628, 14.256], [4.558, 8.666, 21.375], [3.313, 1.662, 22.96], [5.974, 3.412, 21.85], [8.582, 6.774, 19.197], [1.549, 10.319, 17.454], [6.93, 3.212, 17.871], [9.81, 5.165, 21.364], [0.501, 3.368, 19.699], [9.809, 1.663, 21.368], [4.609, 3.416, 23.326], [5.404, 10.422, 19.655], [4.558, 1.666, 21.372], [0.726, 6.912, 21.85], [8.709, 5.637, 16.79], [0.395, 8.502, 17.592], [7.539, 0.44, 16.103], [9.807, 8.664, 21.365], [1.839, 8.664, 21.57], [5.514, 1.76, 17.641], [9.857, 3.415, 23.324], [7.417, 10.413, 23.374], [7.416, 6.908, 23.379], [6.672, 10.409, 17.754], [5.973, 10.412, 21.852], [9.348, 2.062, 13.328], [6.094, 5.063, 17.808], [2.166, 3.413, 23.385], [9.691, 8.538, 19.227], [9.722, 1.742, 19.206], [5.824, 6.939, 19.689], [2.167, 10.413, 23.384], [0.188, 10.392, 19.623], [3.311, 8.663, 22.962], [7.088, 1.662, 21.558], [4.559, 5.17, 21.374], [1.838, 1.663, 21.572], [2.784, 8.958, 18.364], [0.726, 3.412, 21.854], [5.801, 3.387, 19.727], [1.932, 7.042, 18.144], [0.631, 5.327, 17.755], [9.858, 10.409, 23.324], [8.562, 8.659, 22.951], [9.769, 5.213, 19.205], [7.415, 3.41, 23.373], [4.362, 1.824, 19.277], [4.506, 8.507, 19.299], [0.725, 10.412, 21.853], [10.478, 6.28, 15.528], [7.089, 5.163, 21.56], [5.575, 8.649, 17.632], [8.646, 3.612, 18.829], [2.743, 1.184, 18.336], [7.085, 8.66, 21.566], [3.311, 5.162, 22.961], [9.857, 6.91, 23.321], [8.562, 5.16, 22.949], [0.566, 6.958, 19.756], [3.299, 6.814, 19.631], [4.608, 6.913, 23.336], [0.296, 1.551, 17.506], [2.165, 6.913, 23.381], [4.569, 5.223, 19.16], [1.956, 6.765, 16.07], [9.174, 4.786, 14.692], [4.61, 10.415, 23.33], [5.971, 6.91, 21.857], [3.34, 3.595, 19.12], [9.996, 1.033, 13.14], [2.898, 5.6, 16.088], [7.518, 3.332, 13.337], [6.552, 1.61, 13.922], [0.191, 10.462, 12.939], [6.822, 7.375, 15.228], [3.847, 5.533, 14.952], [5.135, 6.854, 13.949], [0.949, 5.886, 13.918], [2.208, 4.299, 16.007], [0.74, 5.422, 11.684], [1.726, 3.249, 17.792], [7.083, 7.028, 17.618], [1.588, 3.734, 13.13], [2.494, 10.173, 15.738], [3.487, 1.952, 15.225], [1.074, 4.984, 12.928], [8.434, 4.67, 15.818], [7.535, 3.653, 15.961]]}, "run_times": ["melt and quench of 2 cells with the learned potential PET-MAD, 64 runs (164 atoms): 3,859 to 5,714 s each on 4 vCPUs (AMD EPYC, Intel Xeon).", "r²SCAN relaxation, 127 runs (164 atoms): 118 to 786 s each on 16 vCPUs (AMD EPYC, Intel Xeon).", "HSE06 single point, 4 runs (164 atoms): 453 to 815 s each on 16 vCPUs (AMD EPYC, Intel Xeon)."]}